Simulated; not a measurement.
{"material": "amorphous SiO₂/largely crystalline HfO₂ with an oxide layer of 75% Ba and 25% Rb", "family": "dipole layers between amorphous silica and largely crystalline hafnia", "design": {"dopant": "Ba", "codopant": "Rb", "share": 25}, "added_cations_1e14_per_cm2": {"Ba": 5.44, "Rb": 1.81}, "method": "Learned potentials made this structure. NEP89 quenched the two films, and PET-MAD relaxed them, and then, with every mass set to 25 u, melted the middle of the stack at 5000 K, held it at 3200 K for 4.5 ps, cooled it to 1400 K in 9 ps and then to 100 K, and relaxed it. r²SCAN at 500 eV (PAW, Γ point, dipole correction) then relaxed it for up to 12 steps, towards 0.12 eV/Å. Atoms tagged 0 stayed where the potentials put them, and those tagged 2 moved as one body. The undoped stacks' and crystalline oxides' values were calculated beforehand in the DFT code, with the same PAW files. A threshold shift is the vacuum step of a blank, which is the same stack with a layer of HfO₂, less this stack's.", "check_against_measurements": "This method missed its check: for six elements, differences between mean shifts were 0.32 V off, where 0.25 was allowed and predicting no change gives 0.44. That supports a large change's direction, and not its size. The other quantities are unchecked. No measured shift was compared for Ba. No measured shift was compared for Rb.", "limits": "There is no silicon channel, gate metal or fixed charge, and the layer was put at the interface by hand. The potentials have no explicit long-range electrostatics. PET-MAD's energies favour large dipoles more than r²SCAN's do, so it probably exaggerates differences between layers. The slab's free faces can set its gap. The melt's height is fixed by an assumed volume for each oxide, which the added thickness mostly repeats.", "note": "This is one small glass. Its step scatters from glass to glass by 0.6 to 1.2 V, depending on the layer, so only the mean of many is a prediction. A state's shares are as the DFT code divides it among the atoms, and another division would give other shares.", "zero_of_the_shifts": "The blank only adds HfO₂ to HfO₂, which should shift nothing, yet its vacuum step lies 0.26 ± 0.05 V from that of the stack with no layer, for an unknown cause. So the zero of these shifts is unsure by about that much, and those from the blank were mostly more negative than the measured ones.", "threshold_shift_of_all_cells_V": {"mean": -1.419, "standard_error": 0.091, "cells": 123, "mean_from_the_stack_with_no_layer": -1.155}, "r2SCAN": {"vacuum_step_hafnia_less_silica_eV": -0.052, "slab_gap_eV": 3.408, "highest_filled_state_shares": {"O": 0.94, "Si": 0.0, "Hf": 0.04, "Rb": 0.0, "Ba": 0.02}, "lowest_empty_state_shares": {"O": 0.63, "Si": 0.17, "Hf": 0.01, "Rb": 0.05, "Ba": 0.14}, "threshold_shift_V": -1.536, "largest_force_left_eV_per_angstrom": 0.07, "dopants": {"Ba": {"effective_coordination_number": 5.02, "oxygen_bond_angstrom": 2.678, "share_of_its_oxygens_on_Si": 0.67, "share_of_its_oxygens_on_Hf": 0.37}, "Rb": {"effective_coordination_number": 4.64, "oxygen_bond_angstrom": 2.935, "share_of_its_oxygens_on_Si": 0.45, "share_of_its_oxygens_on_Hf": 0.55}}, "Si_O_Si_bridges": 43, "oxygens_on_one_Si": 10, "O_O_bonds": 0}, "structure_from_the_learned_potentials": {"cell_angstrom": [10.5, 10.5, 30.0], "elements": "O Si O O Si O O O O O O O Si Si O O Si Si O O Si O O O O O O Si Si O Si Si O Si Si Si O Si O O O Si Si O O O O O Si Si O O Si Si O O O O O O Si O O O O Si O O O O Si O O O O Hf O O Hf O O O O O O O Hf O O O O O O Hf O O O O Hf O O O Hf Hf O O Hf Hf O O O O O O O O Hf O Hf O Hf Hf O Hf O Hf O Hf O Hf Hf O Hf O O Hf O Hf Hf O O Hf O Hf Rb Ba O O Ba Ba Ba Ba O Rb O Ba O O O", "tags": "111010100010011100000100100111111011000101011111000100100001010010110010122222112211112221212122112212111122211111121222122221212111212122211211111111111111111", "positions_angstrom": [[2.155, 3.278, 10.294], [0.708, 8.351, 11.139], [7.371, 3.171, 11.23], [10.174, 3.996, 5.396], [7.651, 10.036, 13.092], [6.128, 1.006, 5.874], [5.57, 1.482, 10.316], [4.032, 7.667, 8.498], [0.287, 7.834, 7.712], [8.171, 8.088, 8.062], [9.212, 9.617, 13.541], [9.475, 1.37, 5.788], [5.433, 10.312, 6.769], [3.381, 4.299, 9.718], [6.346, 6.602, 12.693], [10.006, 8.503, 10.051], [9.619, 8.668, 8.462], [2.504, 10.096, 7.03], [2.319, 4.42, 5.775], [2.261, 8.677, 6.228], [0.765, 8.012, 6.168], [7.023, 6.995, 10.181], [1.303, 0.606, 6.657], [10.314, 9.224, 5.557], [0.91, 8.606, 14.361], [5.412, 8.695, 6.451], [7.575, 3.194, 5.698], [0.688, 7.013, 13.916], [1.664, 1.337, 15.577], [4.806, 3.904, 10.383], [6.263, 7.648, 11.515], [8.448, 1.867, 11.115], [10.261, 4.431, 10.012], [4.936, 7.294, 7.194], [5.7, 2.844, 11.281], [0.619, 3.489, 11.028], [6.409, 2.52, 8.001], [6.594, 1.3, 9.062], [6.242, 6.45, 7.641], [10.052, 2.195, 11.099], [8.523, 5.543, 8.62], [0.315, 9.867, 13.556], [10.264, 0.127, 6.441], [8.073, 1.181, 9.688], [0.788, 4.118, 12.44], [1.881, 2.892, 15.378], [5.045, 2.61, 12.669], [7.046, 9.05, 11.892], [9.132, 2.937, 6.105], [0.816, 5.0, 6.029], [6.099, 10.469, 8.251], [3.143, 5.819, 10.232], [6.217, 2.586, 6.375], [9.75, 4.507, 8.494], [0.372, 7.194, 12.213], [9.269, 3.171, 7.709], [0.504, 5.069, 7.627], [4.152, 6.164, 6.317], [0.719, 6.55, 5.464], [2.192, 8.143, 10.527], [3.755, 4.588, 6.548], [2.084, 6.324, 14.248], [2.544, 9.824, 8.622], [3.454, 4.271, 8.111], [0.845, 9.78, 11.979], [7.463, 6.754, 8.633], [6.778, 10.026, 14.399], [7.999, 0.962, 12.349], [3.888, 0.28, 6.628], [4.923, 3.544, 6.049], [3.538, 7.384, 10.014], [9.679, 10.195, 7.904], [1.034, 2.272, 19.273], [2.677, 2.399, 22.584], [10.451, 2.391, 22.778], [4.081, 7.641, 23.074], [2.709, 0.642, 24.535], [7.961, 0.643, 24.535], [10.313, 7.356, 19.094], [6.278, 5.84, 18.783], [10.445, 5.888, 22.783], [7.955, 4.142, 24.549], [6.742, 0.476, 19.988], [9.051, 2.583, 18.895], [1.308, 10.174, 19.235], [3.391, 0.656, 20.966], [9.328, 4.138, 23.074], [2.705, 4.14, 24.544], [0.27, 0.636, 24.593], [8.682, 0.475, 17.151], [2.668, 5.885, 22.587], [1.073, 5.531, 18.956], [7.918, 5.885, 22.588], [5.193, 7.618, 18.871], [7.928, 2.401, 22.588], [10.452, 9.386, 22.775], [1.36, 4.155, 21.0], [3.791, 9.446, 18.734], [1.419, 2.39, 24.166], [7.958, 7.639, 24.539], [9.059, 7.537, 20.974], [5.516, 7.645, 24.604], [2.514, 5.903, 20.429], [9.953, 0.706, 18.596], [9.217, 9.181, 18.958], [9.037, 4.141, 21.031], [4.081, 4.142, 23.073], [6.67, 2.394, 24.171], [5.198, 9.39, 22.782], [9.037, 5.698, 18.996], [3.859, 4.161, 20.671], [0.196, 7.52, 17.249], [6.553, 4.123, 20.665], [1.37, 7.655, 20.401], [3.684, 6.153, 18.784], [0.266, 7.639, 24.599], [2.613, 2.531, 20.507], [5.521, 0.642, 24.596], [9.333, 7.637, 23.071], [5.514, 4.142, 24.602], [7.932, 9.441, 20.494], [4.087, 0.644, 23.07], [2.706, 7.638, 24.541], [6.665, 5.891, 24.174], [5.202, 2.394, 22.781], [7.534, 2.375, 20.268], [5.194, 5.893, 22.787], [2.699, 0.573, 18.034], [2.675, 9.389, 22.585], [7.592, 5.869, 20.438], [2.658, 9.266, 20.488], [6.605, 7.847, 20.3], [1.418, 9.386, 24.166], [3.892, 7.642, 20.915], [7.927, 9.389, 22.586], [10.389, 4.006, 19.624], [0.264, 4.137, 24.6], [9.338, 0.638, 23.068], [6.668, 9.39, 24.168], [6.465, 2.761, 18.524], [9.188, 0.655, 20.835], [1.414, 5.886, 24.17], [6.033, 8.399, 17.32], [5.064, 4.15, 18.74], [7.784, 4.578, 16.69], [2.201, 5.335, 16.689], [9.805, 6.402, 14.434], [3.634, 2.204, 18.703], [6.187, 0.615, 17.151], [8.678, 5.502, 12.332], [8.643, 8.564, 16.179], [3.157, 4.068, 13.562], [3.072, 0.539, 16.018], [4.438, 8.447, 14.794], [0.915, 0.7, 14.23], [3.067, 0.382, 10.615], [0.873, 0.951, 16.977], [4.703, 7.981, 11.007], [4.614, 4.362, 16.886]]}, "structure_after_r2SCAN": {"cell_angstrom": [10.5, 10.5, 30.0], "elements": "O Si O O Si O O O O O O O Si Si O O Si Si O O Si O O O O O O Si Si O Si Si O Si Si Si O Si O O O Si Si O O O O O Si Si O O Si Si O O O O O O Si O O O O Si O O O O Si O O O O Hf O O Hf O O O O O O O Hf O O O O O O Hf O O O O Hf O O O Hf Hf O O Hf Hf O O O O O O O O Hf O Hf O Hf Hf O Hf O Hf O Hf O Hf Hf O Hf O O Hf O Hf Hf O O Hf O Hf Rb Ba O O Ba Ba Ba Ba O Rb O Ba O O O", "tags": "111010100010011100000100100111111011000101011111000100100001010010110010122222112211112221212122112212111122211111121222122221212111212122211211111111111111111", "positions_angstrom": [[2.137, 3.237, 10.224], [0.689, 8.312, 11.086], [7.311, 3.125, 11.29], [10.174, 3.996, 5.396], [7.516, 9.953, 12.939], [6.128, 1.006, 5.874], [5.544, 1.482, 10.301], [4.032, 7.667, 8.498], [0.287, 7.834, 7.712], [8.171, 8.088, 8.062], [8.992, 9.29, 13.396], [9.475, 1.37, 5.788], [5.433, 10.312, 6.769], [3.358, 4.285, 9.723], [6.472, 6.75, 12.734], [9.971, 8.463, 10.031], [9.619, 8.668, 8.462], [2.504, 10.096, 7.03], [2.319, 4.42, 5.775], [2.261, 8.677, 6.228], [0.765, 8.012, 6.168], [6.995, 6.932, 10.167], [1.303, 0.606, 6.657], [10.314, 9.224, 5.557], [0.838, 8.493, 14.227], [5.412, 8.695, 6.451], [7.575, 3.194, 5.698], [0.744, 6.895, 13.741], [0.912, 1.279, 15.578], [4.798, 3.914, 10.374], [6.258, 7.66, 11.462], [8.432, 1.856, 11.138], [10.267, 4.424, 10.01], [4.936, 7.294, 7.194], [5.63, 2.828, 11.296], [0.641, 3.478, 11.028], [6.409, 2.52, 8.001], [6.594, 1.3, 9.062], [6.242, 6.45, 7.641], [10.024, 2.215, 11.1], [8.523, 5.543, 8.62], [0.067, 9.701, 13.484], [10.264, 0.127, 6.441], [8.064, 1.194, 9.695], [0.874, 4.067, 12.44], [0.962, 2.851, 15.448], [4.908, 2.583, 12.656], [6.936, 9.142, 11.618], [9.132, 2.937, 6.105], [0.816, 5.0, 6.029], [6.099, 10.469, 8.251], [3.065, 5.806, 10.185], [6.217, 2.586, 6.375], [9.75, 4.507, 8.494], [0.392, 7.08, 12.079], [9.269, 3.171, 7.709], [0.504, 5.069, 7.627], [4.152, 6.164, 6.317], [0.719, 6.55, 5.464], [2.19, 8.174, 10.504], [3.755, 4.588, 6.548], [2.145, 6.25, 14.122], [2.544, 9.824, 8.622], [3.454, 4.271, 8.111], [0.72, 9.72, 11.943], [7.463, 6.754, 8.633], [6.519, 9.912, 14.149], [8.046, 0.9, 12.356], [3.888, 0.28, 6.628], [4.923, 3.544, 6.049], [3.506, 7.354, 10.001], [9.679, 10.195, 7.904], [0.201, 1.951, 19.14], [1.742, 2.125, 22.43], [9.516, 2.116, 22.625], [3.146, 7.366, 22.92], [1.774, 0.368, 24.381], [7.026, 0.368, 24.381], [9.392, 7.086, 19.008], [5.374, 5.563, 18.615], [9.51, 5.613, 22.629], [7.02, 3.867, 24.396], [5.839, 0.216, 19.817], [8.198, 2.3, 18.76], [0.398, 9.849, 19.084], [2.446, 0.389, 20.753], [8.393, 3.863, 22.92], [1.77, 3.865, 24.39], [-0.665, 0.361, 24.44], [7.833, 0.219, 17.03], [1.733, 5.61, 22.433], [0.163, 5.268, 18.834], [6.983, 5.611, 22.435], [4.292, 7.334, 18.68], [6.992, 2.127, 22.434], [9.516, 9.111, 22.621], [0.448, 3.884, 20.862], [2.905, 9.191, 18.585], [0.483, 2.116, 24.012], [7.022, 7.364, 24.386], [8.127, 7.26, 20.813], [4.581, 7.371, 24.45], [1.631, 5.633, 20.272], [9.092, 0.417, 18.485], [8.303, 8.904, 18.819], [8.12, 3.851, 20.868], [3.146, 3.867, 22.92], [5.734, 2.119, 24.017], [4.262, 9.116, 22.628], [8.137, 5.409, 18.851], [2.966, 3.942, 20.564], [-0.661, 7.281, 17.159], [5.636, 3.844, 20.494], [0.454, 7.372, 20.283], [2.782, 5.847, 18.585], [-0.669, 7.364, 24.445], [1.738, 2.31, 20.389], [4.586, 0.367, 24.442], [8.398, 7.362, 22.917], [4.579, 3.867, 24.449], [7.005, 9.168, 20.344], [3.152, 0.369, 22.916], [1.77, 7.364, 24.387], [5.73, 5.616, 24.02], [4.267, 2.12, 22.627], [6.651, 2.116, 20.122], [4.259, 5.619, 22.634], [1.833, 0.383, 18.009], [1.74, 9.114, 22.432], [6.666, 5.585, 20.274], [1.749, 8.973, 20.335], [5.686, 7.59, 20.113], [0.482, 9.111, 24.012], [2.978, 7.348, 20.737], [6.992, 9.114, 22.433], [9.506, 3.724, 19.491], [-0.672, 3.863, 24.446], [8.403, 0.363, 22.915], [5.732, 9.116, 24.014], [5.612, 2.512, 18.357], [8.267, 0.383, 20.68], [0.478, 5.611, 24.016], [5.163, 8.128, 17.145], [4.154, 3.86, 18.535], [6.996, 4.05, 16.592], [1.083, 5.384, 16.507], [9.938, 6.187, 14.325], [2.809, 2.047, 18.611], [5.292, 0.337, 17.098], [8.679, 5.437, 12.32], [7.9, 8.392, 16.012], [3.062, 3.752, 14.152], [2.369, 0.596, 16.032], [4.191, 8.115, 14.475], [0.39, 0.611, 14.156], [3.024, 0.407, 10.64], [0.059, 0.68, 16.853], [4.665, 7.876, 11.027], [3.856, 4.031, 16.623]]}, "run_times": ["melt and quench of 2 cells with the learned potential PET-MAD, 64 runs (159 atoms): 1,761 to 6,635 s each on 4 vCPUs (AMD EPYC, Intel Xeon).", "r²SCAN relaxation, 123 runs (159 atoms): 126 to 4,817 s each on 16 vCPUs (AMD EPYC, Intel Xeon).", "HSE06 single point, 4 runs (159 atoms): 655 to 1,001 s each on 16 vCPUs (Intel Xeon)."]}